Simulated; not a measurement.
{"formula": "RbTaS3", "space_group": "P2_1/m", "property": "effective masses", "method": {"name": "r²SCAN+rVV10 without spin–orbit coupling or phonons, as the bare bands' conductivity masses, averaged over each edge's carriers at 300 K", "program": "The DFT code and BoltzTraP2 26.3.1", "known_error": "In our tests against HSE06 with spin–orbit coupling, r²SCAN's mean masses were 8% off for the electrons of 12 semiconductors and 13% off for the holes of nine, which were mostly too light."}, "notes": ["A carrier's mass is the harmonic mean over directions.", "The distance to the next band is the least at one k-point, among the states within 0.1 eV of the edge.", "Coordinates of k are in the reciprocal axes of the conventional cell."], "caution": "The crystal's structure or ground state is in some doubt; see the notes after the results.", "values": {"electron_mass_mₑ": 0.54, "electron_masses_by_direction_mₑ": {"along b": 0.19, "at 5° from the normal to the ab plane": 3.3, "at 5° from a": 8.0}, "electron_density_of_states_mass_mₑ": 1.4, "effective_density_of_conduction_states_at_300_K_per_cm3": 4.3e+19, "conduction_bottom_at": "zone-boundary point k = (0, 0, 0.5)", "distance_to_the_next_conduction_band_eV": 1.28, "hole_mass_mₑ": 0.92, "hole_masses_by_direction_mₑ": {"along b": 0.48, "at 2° from a": 1.2, "at 2° from the normal to the ab plane": 3.2}, "hole_density_of_states_mass_mₑ": 1.8, "effective_density_of_valence_states_at_300_K_per_cm3": 6.1e+19, "valence_top_at": "near k = (0.33, 0, −0.4)", "distance_to_the_next_valence_band_eV": 0.19}, "structure": {"cell": {"a": 6.543, "b": 6.551, "c": 6.307, "beta": 97.37}, "sites": [["Rb", "2e", 0.132, 0.25, 0.3318], ["Ta", "2e", 0.5827, 0.25, 0.947], ["S", "2e", 0.8796, 0.25, 0.8149], ["S", "4f", 0.3787, 0.508, 0.7556]], "relaxed_in": "r²SCAN+rVV10", "starting_structure": "a calculated one from the Alexandria database"}, "ground_state": {"method": "r²SCAN+rVV10", "program": "dft", "energy_above_hull_meV_per_atom": 5, "magnetic_order": "none"}, "notes_on_the_results": {"notes": ["The remaining notes are on the crystal's structure and ground state.", "The crystal's relaxation moved far from the starting structure.", "The crystal lies 5 meV per atom above another structure of this formula, one built by analogy with a form of CsTaS₃, in space group Pnma.", "At its size, the gap in r²SCAN+rVV10 is typically 20 to 40% too narrow, by our tests, and can be under half the real one."]}, "run_times": {"this_property": ["r²SCAN+rVV10 single point with band energies, 6 runs (10 atoms, 36 k-points): from 7 s (bands at 65 k-points) to 11 s (bands at 320 k-points) on 16 vCPUs (AMD EPYC), summing to 52 s.", "r²SCAN+rVV10 single point with band energies (10 atoms, 36 k-points, bands at 1 k-point): 6 s on 4 vCPUs (AMD EPYC).", "BoltzTraP2, band interpolation and Boltzmann transport (10 atoms, 3 bands, 687 irreducible k-points): 35 s on 4 vCPUs (Intel Xeon).", "Together these used 17 vCPU-minutes."]}}